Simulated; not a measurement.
{"formula": "Ba4Te3Se", "space_group": "Cmmm", "property": "band gap under pressure", "method": {"name": "r²SCAN+rVV10, from cells of slightly less and more volume with the shape and atoms relaxed, at 0 K", "program": "dft", "known_error": "In our tests of r²SCAN on nine mostly stiff crystals without moments, the gap's dE/d ln V was on average 1.0 eV from the measured one and its dE/dP 7 meV per GPa, though a soft crystal's error per GPa can be many times that."}, "notes": ["The slopes leave out spin–orbit coupling, which can change them.", "The remaining notes are on the crystal's structure and ground state.", "The gap in r²SCAN+rVV10 is typically 20 to 30% too narrow, by our tests.", "With spin–orbit coupling a gap in r²SCAN+rVV10 is usually too narrow, so it needn't be nearer the real one than the gap without."], "structure": {"cell": {"a": 9.788, "b": 13.833, "c": 4.888}, "sites": [["Ba", "4g", 0.2403, 0, 0], ["Ba", "4j", 0, 0.2448, 0.5], ["Te", "2c", 0.5, 0, 0.5], ["Te", "4e", 0.25, 0.25, 0], ["Se", "2d", 0, 0, 0.5]], "relaxed_in": "r²SCAN+rVV10", "starting_structure": "a calculated one from the Alexandria database"}, "values": {"gap_slope_with_pressure_meV_per_GPa": -55.8, "gap_slope_with_log_volume_eV": 1.9, "least_direct_gap_slope_with_log_volume_eV": 1.9, "hydrostatic_bulk_modulus_GPa": 34.1}, "ground_state": {"method": "r²SCAN+rVV10", "program": "dft", "energy_above_hull_meV_per_atom": 15, "band_gap_eV": 1.92, "band_gap_with_spin_orbit_eV": 1.68, "magnetic_order": "none"}, "notes_on_the_results": {"notes": ["With 2% less and more volume (steps of 0.02 in ln V), and the shape and atoms relaxed, the pressure changes by +0.71 and −0.65 GPa, which is a bulk modulus of 34.1 GPa. Each 1% of volume changes a by 0.33%, b by 0.34% and c by 0.33%.", "The r²SCAN+rVV10 gap changes by −39 meV when squeezed and by +37 meV when stretched, so dE/d ln V is 1.90 eV and dE/dP is −55.8 meV per GPa.", "The gap stays direct, so the least direct gap has nearly the same slope."]}, "run_times": {"this_property": ["r²SCAN+rVV10 relaxation in a fixed cell, 6 runs (8 atoms, 120 k-points): from 7 s (1 step) to 12 s (3 steps) on 16 vCPUs (AMD EPYC), summing to 57 s.", "r²SCAN+rVV10 single point with band energies, 3 runs (8 atoms, 32 k-points, bands at 38 k-points): 18 to 19 s each on 4 vCPUs (AMD EPYC), summing to 55 s.", "Together these used 19 vCPU-minutes."]}}